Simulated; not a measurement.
{"formula": "Cu2AlSe2S", "space_group": "Cc", "property": "electric field gradients and quadrupole couplings", "method": {"name": "r²SCAN", "program": "dft", "known_error": "In our tests on 74 crystals, 83 quadrupole couplings of various elements lay typically 10% from the measured ones, and within 25% four times in five, though small ones can be far off."}, "notes": ["The gradients are for atoms at rest. Vzz is the tensor's principal value of largest size. A coupling is the size of eQVzz/h, for the isotope's tabulated quadrupole moment Q (Stone, IAEA, INDC(NDS)-0833, 2021). A site's number counts its element's sites in the structure's order."], "caution": "Some of these results are doubtful; see the notes after them.", "values": {"sites": {"Cu1": {"Vzz_1e21_V_per_m2": -1.72, "asymmetry": 0.92, "Vzz_axis": "at 41° to its shortest bond (to S)", "isotope": "63Cu", "quadrupole_coupling_size_MHz": 9.16, "highest_NQR_line_MHz": 5.18}, "Cu2": {"Vzz_1e21_V_per_m2": 1.19, "asymmetry": 0.54, "Vzz_axis": "at 78° to its shortest bond (to S)", "isotope": "63Cu", "quadrupole_coupling_size_MHz": 6.36, "highest_NQR_line_MHz": 3.33}, "Al": {"Vzz_1e21_V_per_m2": -1.05, "asymmetry": 0.7, "isotope": "27Al", "quadrupole_coupling_size_MHz": 3.71, "highest_NQR_line_MHz": 1.03}, "Se1": {"Vzz_1e21_V_per_m2": -7.65, "asymmetry": 0.77}, "Se2": {"Vzz_1e21_V_per_m2": -4.57, "asymmetry": 0.48}, "S": {"Vzz_1e21_V_per_m2": 1.82, "asymmetry": 0.4, "isotope": "33S", "quadrupole_coupling_size_MHz": 3.05, "highest_NQR_line_MHz": 1.56}}}, "structure": {"cell": {"a": 6.673, "b": 11.565, "c": 6.614, "beta": 108.83}, "sites": [["Cu", "4a", 0, 0.091, 0], ["Cu", "4a", 0.0324, 0.2493, 0.4837], ["Al", "4a", 0.0195, 0.4101, 0.0085], ["Se", "4a", 0.389, 0.0853, 0.1226], ["Se", "4a", 0.3967, 0.4146, 0.1218], ["S", "4a", 0.3915, 0.2482, 0.6235]], "relaxed_in": "r²SCAN", "starting_structure": "a calculated one from the Open Quantum Materials Database"}, "ground_state": {"method": "r²SCAN", "program": "dft", "energy_above_hull_meV_per_atom": 18, "magnetic_order": "none"}, "notes_on_the_results": {"notes": ["At Cu1, a coarser mesh of k-points changes the gradient by 7%.", "At Cu2, a coarser mesh of k-points changes the gradient by 13%.", "By Löwdin's projections, Cu1's d orbitals hold 9.70 electrons, and dxy + dx²−y² − (dxz + dyz)/2 − dz² is −0.05, with z along the axis of Vzz; Cu2's d orbitals hold 9.70 electrons, and dxy + dx²−y² − (dxz + dyz)/2 − dz² is −0.02, with z along the axis of Vzz. These counts move charge from anions to cations, so they compare only between sites with like neighbours, and to about 0.03 electron. A positive imbalance makes Vzz more positive, but uneven p orbitals, which aren't counted, often outweigh it.", "At Al, Se1, Se2 and S, a coarser mesh of k-points may change the gradient by up to a quarter, or by 0.04 × 10²¹ V/m² where it is small.", "Where the asymmetry is near 1, Vzz's sign and axis say little."]}, "run_times": {"this_property": ["r²SCAN single point with electric field gradients, 2 runs (12 atoms): 28 s (420 k-points) and 52 s (900 k-points) on 16 vCPUs (AMD EPYC).", "r²SCAN single point (12 atoms, 420 k-points): 42 s on 16 vCPUs (AMD EPYC).", "Together these used 33 vCPU-minutes."]}}